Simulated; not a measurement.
{"formula": "Ca2CuIrO6", "space_group": "C2/m", "property": "relaxed structure and formation energy", "method": {"name": "r²SCAN+U (U = 3 eV on Cu)", "program": "dft", "known_error": "On oxides, oxysalts and halides of mono- and divalent Cu in our tests, each left out of the fit of its elements' energies, it missed measured formation enthalpies by 0.02 eV per atom on average. Its competing phases and elements may have used any of our builds. Put on one zero, their energies agreed within 0.13 meV per atom in nine of ten, but about one magnetic run in fifty ended in another state."}, "notes": ["A learned potential took the relaxation's first steps, and DFT finished it. No distortion of lower symmetry was looked for, except any that an order of spins or orbitals brings, so the crystal may be unstable against one.", "The values with spin–orbit coupling rest on a further run, with no atom moved and the spins started along c. All the others leave it out.", "The energies of the metals with a U, and of O₂, F₂ and Cl₂, each have a shift that is fitted to measured formation enthalpies.", "A label such as O1 counts that element's sites, in the structure's order.", "The formation energy is relative to fcc Ca, Cu's fitted energy, fcc Ir and O₂'s fitted energy.", "Its gap is called direct or indirect in the zone of the magnetic cell, which is twice as large as the crystal's primitive cell and folds its bands.", "With spin–orbit coupling a gap in r²SCAN+U is usually too narrow, so it needn't be nearer the real one than the gap without.", "The magnetic orders were compared without spin–orbit coupling, which is strong on Ir, and can change which is lowest.", "r²SCAN+U can choose the wrong magnetic order, or give one to a crystal that really has none.", "Where Cu is beyond divalent, the gap and the moments can be false: r²SCAN with a U gave both to LaCuO₃, whose films are paramagnetic metals (Wang et al., arXiv:2504.07369, 2025)."], "caution": "Some of these results are doubtful; see the notes after them.", "values": {"formation_energy_eV_per_atom": -1.884, "energy_above_hull_meV_per_atom": 29, "band_gap_eV": 0.84, "gap_is_direct": true, "least_direct_gap_eV": 0.84, "density_g_per_cm3": 6.07, "volume_Å3_per_atom": 11.81, "magnetic_order": "antiferromagnetic", "kind_of_order_is_decided_in_this_method": true, "net_moment_μB_per_formula_unit": 0.0, "formation_energy_with_spin_orbit_eV_per_atom": -1.892, "band_gap_with_spin_orbit_eV": 0.6, "dimensions_of_bonding": 3, "is_polar": false, "nearest_neighbours_Å": {"Ir–O": 1.9, "Cu–O": 1.95, "Ca–O": 2.27}, "neighbours": {"Ca": "7 O (5 at 2.27 to 2.38 and 2 at 2.76 Å) [1 more O at 3.06 Å]", "Cu": "6 O (4 at 1.95 and 2 at 2.44 Å) [CuO₆ octahedron, uneven bonds, angles 83 to 97°]", "Ir": "6 O (2 at 1.90 and 4 at 1.94 Å) [IrO₆ octahedron]", "O1": "1 Ir at 1.90 Å, 3 Ca (1 at 2.27 and 2 at 2.76 Å) and 1 Cu at 2.44 Å", "O2": "1 Ir at 1.94 Å, 1 Cu at 1.95 Å (Ir–O–Cu 149°) and 2 Ca at 2.37 and 2.38 Å"}, "shortest_distances_of_other_pairs_Å": {"Ca–Ir": 3.24, "Ca–Cu": 3.29, "Ca–Ca": 3.56, "Cu–Ir": 3.75}, "lowest_mixture_of_other_formulas": [{"formula": "Ca3IrO6", "space_group": "R-3", "share_of_atoms": 0.5, "formation_energy_eV_per_atom": -2.453, "structure_is_from": "OQMD"}, {"formula": "Ca2Ir2O7", "space_group": "Fd-3m", "share_of_atoms": 0.275, "formation_energy_eV_per_atom": -1.889, "structure_is_from": "Alexandria"}, {"formula": "CuO", "space_group": "C2/c", "share_of_atoms": 0.2, "formation_energy_eV_per_atom": -0.813, "structure_is_from": "the Materials Project"}, {"formula": "O2", "share_of_atoms": 0.025}], "energy_above_that_mixture_meV_per_atom": 24}, "structure": {"cell": {"a": 9.795, "b": 5.315, "c": 5.299, "beta": 121.13}, "sites": [["Ca", "4i", 0.2465, 0, 0.7196], ["Cu", "2a", 0, 0, 0], ["Ir", "2d", 0, 0.5, 0.5], ["O", "4i", 0.2847, 0, 0.1809], ["O", "8j", 0.0624, 0.2478, 0.3136]], "relaxed_in": "r²SCAN+U (U = 3 eV on Cu)", "before_relaxation": {"source": "a calculated one from the Alexandria database", "space_group": "C2/m", "cell": {"a": 10.215, "b": 5.287, "c": 5.127, "beta": 116.27}, "sites": [["Ca", "4i", 0.2416, 0, 0.7094], ["Cu", "2a", 0, 0, 0], ["Ir", "2d", 0, 0.5, 0.5], ["O", "4i", 0.3031, 0, 0.1893], ["O", "8j", 0.0709, 0.2445, 0.3118]]}}, "notes_on_the_results": {"notes": ["The hull is built from a list of measured and predicted phases of these elements, in the same method. Most of those were relaxed by a learned potential and then loosely by DFT, which in a few left the potential's cell as it was. Where a further search of such a phase's structure and magnetic order ended lower and lowers the hull, that result counts.", "Through its 7 O, Ca shares edges with 4 Ca, 3 Cu and 3 Ir, and corners with 2 Ca, 1 Cu and 1 Ir. Through its 6 O, Cu shares edges with 6 Ca, and corners with 2 Ca and 6 Ir. Through its 6 O, Ir shares edges with 6 Ca, and corners with 2 Ca and 6 Cu.", "The crystal lies 29 meV per atom above another structure of this formula, one from the Materials Project in space group P-1. That structure has a formation energy of −1.913 eV per atom and 11.5 Å³ per atom, and is listed with 20 atoms in its primitive cell.", "In rougher runs, whose k-points may differ, another magnetic order lies only 2.9 meV per Cu or Ir atom above the one that is given, and has a gap in r²SCAN+U that is about 0.3 eV narrower.", "In its magnetic order, a distortion shifts atoms by up to 0.02 Å, which is averaged out in the structure that is given.", "Occupations of the d shells' natural orbitals, out of 1 for each spin, with U = 3 eV on Cu: Cu, majority 1.00 × 2, 0.99, 0.98 × 2 and minority 0.99 × 3, 0.98, 0.35.", "The electrons with a U may settle in several states, and this is the lowest that a search found in this cell.", "The crystal has moments on Ir, which has no U, and in our tests on such compounds the gap in r²SCAN+U was typically a third of HSE06's."]}, "run_times": {"relaxation_and_ground_state": ["The learned potential PET-MAD, first guess at the structure, which DFT may not use (10 atoms): 13 s on 4 vCPUs (AMD EPYC).", "r²SCAN+U single point, 11 runs: from 7 s (10 atoms, 75 k-points, spin-polarised) to 27 s (20 atoms, 24 k-points, spin-polarised, light settings) on 4 vCPUs (Intel Xeon), summing to 2.4 min.", "r²SCAN+U single point, 16 runs (spin-polarised): from 7 s (20 atoms, 72 k-points, light settings) to 1.9 min (40 atoms, 96 k-points) on 16 vCPUs, summing to 7.4 min.", "r²SCAN+U search for the lowest filling of the orbitals, 2 runs (spin-polarised, light settings): 9 s (10 atoms, 24 k-points) and 17 s (20 atoms, 12 k-points) on 4 vCPUs (Intel Xeon).", "r²SCAN+U relaxation, 6 runs (spin-polarised): from 13 s (10 atoms, 162 k-points, 7 steps) to 2.4 min (40 atoms, 45 k-points, 5 steps) on 16 vCPUs (Intel Xeon), summing to 6.2 min.", "r²SCAN+U single point with band energies, 4 runs (20 atoms, spin-polarised): from 24 s (60 k-points, bands at 15 k-points) to 2.4 min (192 k-points, bands at 76 k-points) on 16 vCPUs (Intel Xeon), summing to 6.5 min.", "r²SCAN+U+SOC single point with band energies, 2 runs (20 atoms, 60 k-points): 29 s (bands at 15 k-points) and 2.0 min (with a search for the band edges over many further k-points) on 16 vCPUs.", "Together these used 6.2 vCPU-hours."]}}